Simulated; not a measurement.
{"formula": "Sr3Ni6Sb4P2", "space_group": "Immm", "property": "electric field gradients and quadrupole couplings", "method": {"name": "r²SCAN", "program": "our DFT code", "known_error": "In our tests on 74 crystals, 83 quadrupole couplings of various elements lay typically 10% from the measured ones, and within 25% four times in five, though small ones can be far off."}, "notes": ["The gradients are for atoms at rest. Vzz is the tensor's principal value of largest size. A coupling is the size of eQVzz/h, for the isotope's tabulated quadrupole moment Q (Stone, IAEA, INDC(NDS)-0833, 2021). A site's number counts its element's sites in the structure's order.", "Spin–orbit coupling is left out, which can move the gradients at and beside Sb. In our tests it moved some heavy elements' by next to nothing, and Bi's in Bi₂Se₃ by over half."], "caution": "Some of these results are doubtful; see the notes after them.", "structure": {"cell": {"a": 4.192, "b": 10.709, "c": 12.883}, "sites": [["Sr", "2a", 0, 0, 0], ["Sr", "4i", 0, 0, 0.3338], ["Ni", "4h", 0, 0.2127, 0.5], ["Ni", "8l", 0, 0.2706, 0.1338], ["Sb", "8l", 0, 0.3464, 0.3273], ["P", "4g", 0, 0.3895, 0]], "relaxed_in": "r²SCAN", "starting_structure": "a calculated one, made by putting other elements into a structure from the Materials Project or the Crystallography Open Database and relaxing it with the learned potential PET-OMat"}, "values": {"sites": {"Sr1": {"Vzz_1e21_V_per_m2": 2.34, "asymmetry": 0.98, "isotope": "87Sr", "quadrupole_coupling_size_MHz": 17.2, "highest_NQR_line_MHz": 2.64}, "Sr2": {"Vzz_1e21_V_per_m2": 1.95, "asymmetry": 0.56, "isotope": "87Sr", "quadrupole_coupling_size_MHz": 14.4, "highest_NQR_line_MHz": 2.34}, "Ni1": {"Vzz_1e21_V_per_m2": 0.58, "asymmetry": 0.16, "isotope": "61Ni", "quadrupole_coupling_size_MHz": 2.28, "highest_NQR_line_MHz": 1.15}, "Ni2": {"Vzz_1e21_V_per_m2": 3.24, "asymmetry": 0.12, "isotope": "61Ni", "quadrupole_coupling_size_MHz": 12.7, "highest_NQR_line_MHz": 6.37}, "Sb": {"Vzz_1e21_V_per_m2": 22.6, "asymmetry": 0.02, "Vzz_axis": "at 65° to its shortest bond (to Ni)", "isotope": "121Sb", "quadrupole_coupling_size_MHz": 296, "highest_NQR_line_MHz": 88.8}, "P": {"Vzz_1e21_V_per_m2": 4.8, "asymmetry": 0.68}}}, "ground_state": {"method": "r²SCAN", "program": "our DFT code", "energy_above_hull_meV_per_atom": 63, "magnetic_order": "none"}, "notes_on_the_results": {"notes": ["Among the atoms of Sb, Vzz lies along 2 different directions.", "By Löwdin's projections, Sb's p orbital along the axis of Vzz holds 1.07 electrons, and the two across it 1.29 each on average. These counts move charge from anions to cations, so they compare only between sites with like neighbours, and to about 0.03 electron. In our tests such counts followed large changes of a gradient, but not always those of about 10%.", "The gradient at Ni1 and Ni2 is less sure than the known error says. In our repeats of gradients over 0.3 × 10²¹ V/m² that passed our other checks, our DFT code's and VASP's sizes differed by over a quarter at 17 of 48 sites of Ni and 12 of 44 of Ir, against 4% of all others.", "At Sr1, Sr2, Ni1, Ni2 and P, a coarser mesh of k-points may change the gradient by up to a quarter, or by 0.04 × 10²¹ V/m² where it is small.", "Where the asymmetry is near 1, Vzz's sign and axis say little."]}, "run_times": {"this_property": ["Our DFT code, r²SCAN single point with electric field gradients, 2 runs (15 atoms): 24 s (288 k-points) and 37 s (648 k-points) on 16 vCPUs (Intel Xeon).", "Our DFT code, r²SCAN single point (15 atoms, 288 k-points): 24 s on 16 vCPUs (Intel Xeon).", "Together these used 23 vCPU-minutes."]}}